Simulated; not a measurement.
{"formula": "Co7Pt6", "space_group": "R-3m", "property": "Bader charges", "method": {"name": "r²SCAN, with Bader's analysis of the density", "program": "our DFT code", "known_error": "In our tests on over 100 crystals, our DFT code's and VASP's mean charges of an element differed by 0.01 e in the median, and by about 0.3 e at most, in perchlorates, where our DFT code's match a calculation with all the electrons."}, "notes": ["Sites are numbered by element in the order of the structure's list, and are given only where an element's atoms differ by 0.05 e or more.", "A Bader charge is not an oxidation state: in a salt it's usually smaller, and in an alloy it also counts how the atoms share the space.", "Our own script averages the atoms' charges, and gives any maximum of the density on a bond between two like atoms of a non-metal or metalloid to those atoms.", "Electrons between the atoms, as in an electride, count as an atom's unless the density has a maximum there.", "The values leave out spin–orbit coupling.", "The remaining notes are on the crystal's structure and ground state.", "r²SCAN puts the magnetic metals Cr, Fe and Co too low in energy beside many of their compounds, so one that has been made can seem unstable, most of all where that element is among its competing phases.", "r²SCAN can give a metal moments that are too large, or that the real one lacks, and can choose the wrong order."], "values": {"mean_charges_e": {"Co": 0.38, "Pt": -0.44}, "charges_of_unlike_sites_e": {"Co1": 0.33, "Co2": 0.38, "Pt1": -0.33, "Pt2": -0.54, "Pt3": -0.44}, "mean_basin_volumes_Å3": {"Co": 9.8, "Pt": 16.8}}, "structure": {"cell": {"a": 4.753, "c": 26.028}, "sites": [["Co", "3a", 0, 0, 0], ["Co", "18h", 0.1659, 0.8341, 0.7431], ["Pt", "6c", 0, 0, 0.1644], ["Pt", "6c", 0, 0, 0.347], ["Pt", "6c", 0, 0, 0.4512]], "relaxed_in": "r²SCAN", "starting_structure": "a calculated one from the Alexandria database"}, "ground_state": {"method": "r²SCAN", "program": "our DFT code", "energy_above_hull_meV_per_atom": 39, "magnetic_order": "ferromagnetic"}, "run_times": {"this_property": ["Our DFT code, r²SCAN single point with Bader charges (13 atoms, 578 k-points, spin-polarised): 54 s on 16 vCPUs (AMD EPYC)."]}}